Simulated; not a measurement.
{"formula": "AgMgIn2Te4", "space_group": "Fmm2", "property": "plasma frequency and Fermi velocity", "method": {"name": "r²SCAN+rVV10", "program": "The DFT code and BoltzTraP2 26.3.1", "known_error": "In our tests on 28 metals, its plasma frequencies missed the measured ones by 13% in the median and were mostly too high, most of all in the magnets Fe and FeSn, at 1.7 and 2.6 times the measured."}, "notes": ["BoltzTraP2 interpolated the bands from 333 irreducible k-points. The sums over the Fermi surface are at 300 K, without spin–orbit coupling. The plasma frequency is Drude's, unscreened. All electrons are taken to have one mean free path λ, which isn't calculated. Correlations that make electrons heavier are left out."], "structure": {"cell": {"a": 9.008, "b": 10.19, "c": 11.876}, "sites": [["Ag", "4a", 0, 0, 0], ["Mg", "4a", 0, 0, 0.4959], ["In", "8b", 0.25, 0.25, 0.252], ["Te", "8c", 0, 0.2492, 0.6011], ["Te", "8d", 0.2506, 0, 0.3598]], "relaxed_in": "r²SCAN+rVV10", "starting_structure": "a calculated one from the Alexandria database"}, "values": {"plasma_frequency_eV": 2.8, "rms_fermi_velocity_1e5_m_per_s": 7.47, "resistivity_times_mean_free_path_1e-16_ohm_m2": 49.5, "lowest_plasma_frequency_eV": 1.07, "highest_plasma_frequency_eV": 4.52, "resistivity_times_mean_free_path_along_best_axis_1e-16_ohm_m2": 20.1, "resistivity_times_mean_free_path_along_worst_axis_1e-16_ohm_m2": 260}, "ground_state": {"method": "r²SCAN+rVV10", "program": "dft", "energy_above_hull_meV_per_atom": 90, "magnetic_order": "none"}, "notes_on_the_results": {"notes": ["The plasma frequency is 4.52 eV along b, 1.37 along c and 1.07 along a, with a root mean square of 2.80. On their own k-mesh, these sums have 0.18 states per eV and atom at the Fermi level.", "The resistivity times λ is 20.1 × 10⁻¹⁶ Ω m² along b, 141 along c and 260 along a, with a harmonic mean of 49.5."]}, "run_times": {"this_property": ["r²SCAN+rVV10 single point with band energies, 5 runs (8 atoms, 192 k-points): from 11 s (bands at 58 k-points) to 65 s (bands at 320 k-points) on 16 vCPUs (AMD EPYC), summing to 2.7 min.", "BoltzTraP2, band interpolation and Boltzmann transport, 3 runs (8 atoms, 2 bands): from 2 s (333 irreducible k-points) to 3 s (140 irreducible k-points) on 4 vCPUs (Intel Xeon), summing to 8 s.", "Together these used 43 vCPU-minutes."]}}